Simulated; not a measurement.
{"formula": "Sr4AlRuO8", "space_group": "Cmmm", "property": "dielectric response", "method": {"name": "r²SCAN finite displacements for the vibrations and the Born charges, by forces and Berry phases, and HSE06 perturbation theory for the electronic permittivity, at 0 K, in its magnetic order and averaged over that order's domains", "program": "dft", "known_error": "In our tests of this method on magnetic insulators in which HSE06 gave a value, most of them with a U, the electronic permittivity was typically 5% from the measured one (12 crystals, whose mean errors reached 10%), and the static one typically 7% (15, many measured at room temperature, whose mean errors reached 21%), but no tested crystal had a moment on a 4d or 5d metal."}, "notes": ["Perturbation theory here doesn't take r²SCAN with spin, so the electronic permittivity is HSE06's, on the same structure.", "The indices and the reflectance, at normal incidence, hold well below the gap and above the vibrations, and the polarisability is by Clausius and Mossotti's relation. A single permittivity is a mean over directions, and the single index and the reflectance follow from the mean electronic permittivity. The principal indices are listed lowest first, and the birefringence is their spread.", "Tensors have x along a and y in the plane of a and b, and a Born tensor is that of the atom at its site's listed position, with a row for each direction of the field. An element's sites are numbered in the structure's order.", "The listed frequencies are harmonic, at Γ and transverse, with each degenerate set given once. Stability away from Γ wasn't calculated.", "The remaining notes are on the crystal's structure and ground state.", "r²SCAN can choose the wrong magnetic order, or give one to a crystal that really has none."], "caution": "Some of these results are doubtful; see the notes after them.", "structure": {"cell": {"a": 5.434, "b": 12.527, "c": 5.431}, "sites": [["Sr", "4i", 0, 0.3528, 0], ["Sr", "4j", 0, 0.1435, 0.5], ["Al", "2a", 0, 0, 0], ["Ru", "2c", 0.5, 0, 0.5], ["O", "4i", 0, 0.1541, 0], ["O", "4j", 0, 0.3408, 0.5], ["O", "8o", 0.2486, 0, 0.249]], "relaxed_in": "r²SCAN", "starting_structure": "a calculated one, made by putting other elements into a structure from the Materials Project or the Crystallography Open Database and relaxing it with the learned potential PET-OMat"}, "values": {"static_permittivity": 17.3, "electronic_permittivity": 4.4, "ionic_permittivity": 12.9, "refractive_index": 2.1, "principal_refractive_indices": [2.035, 2.124, 2.132], "birefringence": 0.097, "reflectance_below_the_gap": 0.126, "electronic_polarisability_Å3_per_formula_unit": 23.4, "static_permittivity_tensor": [[20.1, 0, 0], [0, 12.3, 0], [0, 0, 19.6]], "electronic_permittivity_tensor": [[4.54, 0, 0], [0, 4.14, 0], [0, 0, 4.51]], "born_charges_e": [{"site": "Sr1", "mean": 2.43, "tensor": [[2.02, 0, 0], [0, 2.58, 0], [0, 0, 2.68]]}, {"site": "Sr2", "mean": 2.54, "tensor": [[2.76, 0, 0], [0, 2.8, 0], [0, 0, 2.04]]}, {"site": "Al", "mean": 4.14, "tensor": [[4.86, 0, 0], [0, 2.67, 0], [0, 0, 4.89]]}, {"site": "Ru", "mean": 5.49, "tensor": [[5.81, 0, 0], [0, 4.98, 0], [0, 0, 5.67]]}, {"site": "O1", "mean": -2.6, "tensor": [[-2.6, 0, 0], [0, -2.64, 0], [0, 0, -2.56]]}, {"site": "O2", "mean": -2.38, "tensor": [[-1.68, 0, 0], [0, -3.76, 0], [0, 0, -1.71]]}, {"site": "O3", "mean": -2.4, "tensor": [[-2.92, 0, -1.11], [0, -1.4, 0], [-1.11, 0, -2.87]]}], "infrared_active_frequencies_cm-1": [124, 145, 146, 169, 171, 209, 252, 267, 288, 305, 306, 353, 358, 431, 436, 442, 493, 498, 660, 661], "permittivity_that_each_adds": [0.1, 0.69, 0.02, 2.25, 1.56, 1.04, 0.69, 0.89, 0.17, 0.0, 0.28, 1.6, 1.48, 0.96, 0.16, 0.17, 0.22, 0.19, 0.23, 0.23], "other_optical_frequencies_cm-1": [114, 122, 134, 136, 155, 163, 171, 208, 218, 286, 286, 337, 404, 411, 430, 472, 569, 606, 795], "highest_polar_longitudinal_frequency_cm-1": 755}, "ground_state": {"method": "r²SCAN", "program": "dft", "energy_above_hull_meV_per_atom": 0, "magnetic_order": "antiferromagnetic"}, "notes_on_the_results": {"notes": ["Of the 12.9 that the ions add to the mean permittivity, 2.25 comes from the vibration at 169 cm⁻¹ (kinetic energy 47% Sr, 30% O and 18% Ru), 1.60 from that at 353 cm⁻¹ (62% O, 24% Al and 13% Ru) and 1.56 from that at 171 cm⁻¹ (57% Sr, 23% O and 15% Ru). The lowest vibration that adds 0.1 or more is at 145 cm⁻¹ (81% Sr and 10% Ru), and adds 0.69. The polar vibrations' mean frequency, weighted by what each adds and taken over inverse squares, is 225 cm⁻¹.", "The lowest optical vibration's kinetic energy is 81% Sr and 19% O, and the highest one's 100% O.", "Where the gap without exact exchange is narrow or closed, as it is here, HSE06's electronic permittivity can be far off.", "The structure's symmetry forbids piezoelectricity.", "For comparison, the crystal was relaxed again and calculated wholly in PBEsol, with a U of 3.5 eV on Ru. Its volume there is 1.5% smaller. Its gap on the k-mesh is then 1.20 eV. That gives a mean electronic permittivity of 5.59 and a static one of 19.2, with the lowest vibration at 105 cm⁻¹. That relaxation, and any run in PBEsol with phonons or Berry phases, count in this record's times, but not in its values.", "The remaining notes are on the crystal's structure and ground state.", "Without a U, the gap in r²SCAN of a compound with moments on an open d shell can be several times too narrow.", "The ground state leaves out spin–orbit coupling, which is strong on Ru, and can change or remove the moments, and with them the order and any gap."]}, "run_times": {"this_property": ["r²SCAN finite-difference Γ-point phonons with their ground state (28 atoms, 60 k-points, spin-polarised): 6.7 min on 16 vCPUs (AMD EPYC).", "r²SCAN single point with Berry-phase polarisation, 27 runs (28 atoms, 150 k-points, spin-polarised): 18 to 76 s each on 16 vCPUs (AMD EPYC), summing to 27 min.", "HSE06 single point (28 atoms, 24 k-points, spin-polarised): 43 s on 16 vCPUs (AMD EPYC).", "HSE06 DFPT permittivity and Born charges with their ground state (28 atoms, 24 k-points, further k-points of its own for the field's response, spin-polarised): 6.7 min on 32 vCPUs (AMD EPYC).", "PBEsol+U single point (28 atoms, 36 k-points, spin-polarised): 23 s on 4 vCPUs (AMD EPYC).", "PBEsol+U single point (28 atoms, 120 k-points, spin-polarised): 17 s on 16 vCPUs (AMD EPYC).", "PBEsol+U relaxation (28 atoms, 36 k-points, spin-polarised, 6 steps): 16 s on 16 vCPUs (AMD EPYC).", "PBEsol+U single point with band energies, 2 runs (28 atoms, 120 k-points, spin-polarised): 20 s (bands at 17 k-points) and 27 s (bands at 48 k-points) on 16 vCPUs (AMD EPYC).", "PBEsol+U DFPT Γ-point phonons, permittivity and Born charges with their ground state (28 atoms, 60 k-points, further k-points of its own for the field's response, spin-polarised): 2.7 min on 16 vCPUs (AMD EPYC).", "Together these used 14 vCPU-hours."]}}